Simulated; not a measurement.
{"formula": "La2SnO2Se3", "space_group": "Pnma", "property": "Mössbauer parameters", "of": {"nucleus": "119Sn"}, "method": {"name": "r²SCAN", "program": "dft", "known_error": "In our tests its isomer shifts missed 27 measured ones by 0.12 mm/s on average, and its splittings were typically a quarter off, and too large for tin(II)."}, "notes": ["The parameters are for atoms at rest. Velocities are for the γ ray of 23.87 keV. The splitting has the sign of eQVzz, for the excited level's tabulated quadrupole moment Q of −132 mb (Stone, IAEA, INDC(NDS)-0833, 2021).", "The isomer shift is against CaSnO₃ or SnO₂, from the density at the nucleus by a straight line that is fitted to the measured shifts of 27 sites. How well it ranks similar crystals hasn't been tested.", "Spin–orbit coupling is left out, which can move the gradients at and beside Sn. In our tests it moved some heavy elements' by next to nothing, and Bi's in Bi₂Se₃ by over half.", "The remaining notes are on the crystal's structure and ground state.", "The gap in r²SCAN is typically 20 to 30% too narrow, by our tests.", "With spin–orbit coupling a gap in r²SCAN is usually too narrow, so it needn't be nearer the real one than the gap without."], "caution": "The crystal's structure or ground state is in some doubt; see the notes after the results.", "structure": {"cell": {"a": 6.013, "b": 19.98, "c": 5.984}, "sites": [["La", "8d", 0.2474, 0.0591, 0.0029], ["Sn", "4c", 0.3512, 0.25, 0.4269], ["O", "8d", 0.0009, 0.0006, 0.7486], ["Se", "4c", 0.2701, 0.25, 0.0023], ["Se", "8d", 0.2434, 0.1315, 0.5099]], "relaxed_in": "r²SCAN", "starting_structure": "a guess, made by putting other elements into another crystal's structure, and relaxing or resizing it with learned potentials"}, "values": {"sites": {"Sn": {"isomer_shift_mm_per_s": 1.63, "quadrupole_splitting_mm_per_s": 1.14, "Vzz_1e21_V_per_m2": -13.0, "asymmetry": 0.57, "Vzz_axis": "along b"}}}, "ground_state": {"method": "r²SCAN", "program": "dft", "energy_above_hull_meV_per_atom": 0, "magnetic_order": "none"}, "notes_on_the_results": {"notes": ["By Löwdin's projections, Sn's valence shell holds 1.26 s and 2.06 p electrons, of which the p orbital along the axis of Vzz holds 0.73 electrons, and the two across it 0.66 each on average. These counts move charge from anions to cations, so they compare only between sites with like neighbours, and to about 0.03 electron. In our tests an imbalance of under 0.2 electron followed the gradient poorly. In a few test crystals an s electron was worth about +3.6 mm/s of shift, and a p electron −0.4.", "The remaining notes are on the crystal's structure and ground state.", "The ground state's band edges weren't searched for again with spin–orbit coupling, so its gap with that may be too wide."]}, "run_times": {"this_property": ["r²SCAN single point with electric field gradients (32 atoms, 48 k-points): 24 s on 16 vCPUs (AMD EPYC).", "r²SCAN single point (32 atoms, 48 k-points): 33 s on 16 vCPUs (AMD EPYC).", "Together these used 15 vCPU-minutes."]}}